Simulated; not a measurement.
{"formula": "Sr2InTaO6", "space_group": "C2/m", "property": "point defect", "of": {"defect": "Ta vacancy"}, "method": {"name": "DD-RSH-CAM supercell at one k-point, with the atoms held where r²SCAN left them after a search in PBEsol, and corrected for its size", "program": "VASP 6.6.1, with our DFT code for the band gap and the permittivities, and pydefect 0.10.1 for the correction", "known_error": "This sort of defect wasn't checked systematically, but donors' levels deeper than 0.1 eV were 0.4 eV from measured ones on average, and anion vacancies' 0.2 eV."}, "notes": ["Charges from +3 to −5 were calculated, in a supercell of 60 atoms whose images lie 9.9 Å apart. There, at one mean-value k-point, away from Γ, VASP relaxed 78 defect structures with PBEsol, and then, with r²SCAN, the best at each charge that the defect held. A relaxation stops, often at its first step in the second functional, once it is predicted to gain under 4 meV more in the first or 8 meV in the second, and that gain is counted. One that runs out of steps may have up to 50 meV left. The size correction (after Kumagai and Oba) uses a static permittivity of 18 to 32 by axis.", "The remaining notes are on the crystal's structure and ground state.", "In a wide-gap oxide of Ti, V, Nb, Ta, Mo or W, the gap in r²SCAN is typically 0 to 15% below the measured edge of absorption, by our tests."], "caution": "Some of these results are doubtful; see the notes after them.", "structure": {"cell": {"a": 9.923, "b": 5.746, "c": 5.785, "beta": 125.39}, "sites": [["Sr", "4i", 0.2495, 0, 0.7412], ["In", "2a", 0, 0, 0], ["Ta", "2d", 0, 0.5, 0.5], ["O", "4i", 0.261, 0, 0.1848], ["O", "8j", 0.0415, 0.2585, 0.3029]], "relaxed_in": "r²SCAN", "starting_structure": "a calculated one from the Materials Project"}, "values": {"host_band_gap_eV": 7.11, "stable_charges": null, "transition_levels": [{"charges": "+3/+2", "above_valence_band_eV": 2.08, "below_conduction_band_eV": 5.03}, {"charges": "+2/+1", "above_valence_band_eV": 2.38, "below_conduction_band_eV": 4.73}, {"charges": "+1/-1", "above_valence_band_eV": 2.51, "below_conduction_band_eV": 4.59}, {"charges": "-1/-3", "above_valence_band_eV": 3.15, "below_conduction_band_eV": 3.96}, {"charges": "-3/-5", "above_valence_band_eV": null, "below_conduction_band_eV": null}]}, "ground_state": {"method": "r²SCAN", "program": "our DFT code", "energy_above_hull_meV_per_atom": 0, "magnetic_order": "none"}, "notes_on_the_results": {"notes": ["VASP then ran DD-RSH-CAM on ten of the defect's structures and on the perfect cell, with the atoms held. Those are the states that were stable in r²SCAN or might become so, and the hybrid hasn't tested any other charge. The valence-band top is the perfect cell's highest level, moved by r²SCAN's step from its k-point to the true top, and the gap of 7.1 eV is DD-RSH-CAM's by our DFT code. These values leave out spin–orbit coupling, which narrows the ground state's gap by 0.02 eV. DD-RSH-CAM's share of exact exchange falls from 100% at short range to 24% at long range, which is the inverse of the crystal's electronic permittivity, and is half way between at 0.3 Å. Where a band edge is made of d levels whose shell isn't full, DD-RSH-CAM's gap can be far too wide: by 1 to 3 eV in the monoxides from MnO to NiO (Liu et al., 2020, J. Phys.: Condens. Matter 32, 015502). In our tests it is 0.7 eV too wide in TiO₂, whose shell is empty, and in LiCoO₂, whose cobalt has no moment, it is 6.5 eV where HSE06 gives 4.2.", "A hybrid can put a charge's structures and spins in another order than r²SCAN does, and tends to favour bonds between anions. So any other one that r²SCAN had relaxed was to be repeated too, if by r²SCAN's differences of energy it would come within 0.2 eV of being stable in DD-RSH-CAM, or within 0.8 eV where it has more such bonds than r²SCAN's choice. That added four runs, at a charge of +2, +1 and −1. For the charge of +2, a state with one more such bond and one unpaired electron lies 0.20 eV below the first one that DD-RSH-CAM ran, and takes its place. r²SCAN had put it about as low as its own choice.", "The level (+3/+2) lies 2.08 eV above the valence-band top and 5.03 eV below the conduction-band bottom. (+2/+1) lies 2.38 eV above the valence-band top and 4.73 eV below the conduction-band bottom. (+1/−1) lies 2.51 eV above the valence-band top and 4.59 eV below the conduction-band bottom. It takes more than one electron at once (negative U), and there the charge 0 lies 0.70 eV higher. (−1/−3) lies 3.15 eV above the valence-band top and 3.96 eV below the conduction-band bottom. It takes more than one electron at once, but a charge between may be stable, so a negative U isn't shown.", "At a charge of −5, its 6 nearest O (at first 1.99 Å away) move about 0.2 Å outwards. At a charge of −3, its 6 nearest O (at first 1.99 Å away) move by up to 0.3 Å outwards and 0.1 Å inwards, and two O have formed a bond of 1.54 Å. At a charge of −1, one O atom nearby moves 1.5 Å, and then has 2 O at 1.48 Å. At a charge of +1, one O atom nearby moves 1.9 Å, and then has 1 O at 1.50 Å, while one other O atom moves 1.5 Å, and 5 atoms have between them formed 3 O–O bonds of 1.45 to 1.50 Å. At a charge of +2, with one unpaired electron and 91% of the atoms' spin on two O, one O atom nearby moves 2.7 Å, into the empty site, and then has 2 O at 1.43 to 1.47 Å, and 5 atoms have between them formed 3 O–O bonds of 1.38 to 1.47 Å. At a charge of +3, one O atom nearby moves 2.3 Å, into the empty site, and then has 3 O at 1.43 to 1.51 Å, while one other O atom moves 1.2 Å, and 6 atoms have between them formed 4 O–O bonds of 1.43 to 1.51 Å.", "At a charge of −2, DD-RSH-CAM leaves a force of 3.2 eV/Å, net of any in the perfect cell, on an atom of a localised state that misses being stable by 0.15 eV, so that state might gain up to some tenths of an eV by relaxing.", "At a charge of +3 at least one starting structure didn't settle, or rearranged the whole cell, and is left out. At a charge of −3 or above, the vacancy's holes can bond the anions around it in many ways. So further starting structures brought those anions together, or moved one towards the empty site. The most promising new structures, if any, were also relaxed in r²SCAN, and count where it finds them clearly lower. A still lower one isn't ruled out. At a charge of −5 the correction for the cell's size is 3.6 eV. It takes the charge as a point, and hasn't been tested here at so high a charge, so what rests on that state is less sure than usual.", "At a charge of +3 it has in effect become O on Ta's site beside a vacancy of O. No barrier to that change was calculated, so a plain vacancy may persist, with other levels. Only the nearest neighbours are listed, so longer bonds may be left out.", "Another form of this crystal is 4 meV per atom lower, so this one may be unstable to a distortion that this supercell can't hold.", "Separate calculations, on this crystal or similar ones, suggest that, at a charge of −2, −4 or −5, the vacancy may have a lower structure than this search found, in which an atom of another element has left its own site for the empty one. So the values that this is estimated to change most aren't given, and others may be off by some tenths of an eV. The other values and notes are for the structures that were found, which may persist behind a barrier that wasn't calculated."]}, "run_times": {"this_property": ["Our DFT code, r²SCAN DFPT permittivity and Born charges with their ground state (10 atoms, 4×4×4 k-mesh, further k-points of its own for the field's response): 10 s on 16 vCPUs (AMD EPYC).", "Our DFT code, RPA@r²SCAN dielectric matrix at one q-point with its ground state (10 atoms, 4 k-points, 1,207 empty bands, 150 eV screening cutoff): 14 s on 16 vCPUs (AMD EPYC).", "Our DFT code, DD-RSH-CAM single point (10 atoms, 48 k-points): 27 s on 16 vCPUs (AMD EPYC).", "Our DFT code, DD-RSH-CAM's screened stand-in single point with band energies (10 atoms, 48 k-points, bands at 4 k-points): 57 s on 16 vCPUs (AMD EPYC).", "Our DFT code, r²SCAN single point (10 atoms, 4×4×4 k-mesh): 10 s on 4 vCPUs (AMD EPYC).", "Our DFT code, HSE06 single point with band energies (10 atoms, 48 k-points, bands at 4 k-points): 37 s on 16 vCPUs (AMD EPYC).", "Our DFT code, r²SCAN single point with band energies (10 atoms, 5×5×5 k-mesh, bands at 4 k-points): 11 s on 4 vCPUs (AMD EPYC).", "Our DFT code, r²SCAN DFPT Γ-point phonons, permittivity and Born charges with their ground state (10 atoms, 4×4×4 k-mesh, further k-points of its own for the field's response): 16 s on 16 vCPUs (AMD EPYC).", "pydefect, finite-size charge corrections, 110 runs: 1 to 5 s each on 4 vCPUs, summing to 5.0 min.", "Its runs, timed or not, include those on the perfect crystal, and the semilocal search for the defect's structures."]}}